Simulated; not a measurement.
{"film": "amorphous Ga–Zn oxide (Ga:Zn = 1:5)", "defect": "one added H", "series": "Added H atoms in amorphous Ga–Zn oxide (Ga:Zn = 1:5), from site to site", "method": "Plane-wave PAW DFT in our DFT code, at the one k-point (¼, ¼, ¼) and at the film's own fixed lattice. r²SCAN found the structures, with the middle of a smooth cutoff at 330 eV in the searches and then at 540 eV. HSE06, DD-PBE0 and HISS are single points at those structures, at 510 eV. DD-PBE0 has 1/ε∞ = 0.288 of exact exchange, by the film's calculated ε∞, and HISS is a double range-separated hybrid. An even number of electrons was relaxed without spin, and then tested for a lower magnetic state in r²SCAN, but in the hybrids only at saddles with a narrow gap. \"HSE06, relaxed\" is no single point, but has each structure converged again in HSE06. At each charge DFT relaxed starting structures about the site, and for a full shell that stayed there a learned potential proposed more. The lowest form at the site was taken, which needn't be the lowest in the cell. Where hops were searched, it then settled, step by step, into any lower minimum that it reaches with its electrons kept, either over less than 0.2 eV or, if that minimum is no hop away, by a way no higher than its lowest hop. Values are for the settled form unless they say otherwise. H was searched throughout one sphere, of radius 3.5 Å about an O, so its forms lie at different places. At +1 it's a hydroxyl. At −1 it was searched as H⁻ on metal, and separately as a hydroxyl beside two electrons that metals trap within 4.2 Å of the H, and a level takes the lower of those in each method unless it says otherwise. That second search mostly began by drawing two metals together as the O between them made way. It had no learned potential, hops or settling, so how fast its form arises is unknown, and charge 0 wasn't started from it. A formation energy has the Fermi level at the conduction edge, counts O from ½O₂ and H from ½H₂ at rest, and has Kumagai and Oba's correction for a charge's images. A level (q/q′) is the Fermi level at which those charges tie. Levels are counted from the same method's conduction edge in the perfect cell, with its atoms at rest, so a negative one is in the gap and a positive one in the band. That edge is at Γ, from a 2×2×2 mesh. Electrons that spread over more than a quarter of the atoms are the band's, and give no value. Atoms' shares and charges, lengths and harmonic wavenumbers are r²SCAN's. A free energy adds the ideal gas and three modes for each atom that comes or goes, and no other change in the film's vibrations or edges. To see whether the glass itself had relaxed, each full shell's form was undone, with any missing O put back in the best of up to 25 holes. A form one hop away wasn't, and may include such a gain. It's the end of one of the lowest few hops, and others may end lower. In, Ga and Zn count as bonded to O within 2.65, 2.35 and 2.5 Å, and to H within 2.45, 2.2 and 2.25. A bond to O is broken or made if it passes that by 0.15 Å on both sides. Coordinates are in Å from the O, the vacant site, the H or the middle of two H.", "film's_making": "The film is modelled by 7 cubic, periodic and stoichiometric cells of 150 atoms, with no surface and no hydrogen of their own. A learned potential cooled each from a melt, at 30 K/ps from 1,900 to 700 K, at no pressure. Most compositions were cooled more slowly, but those like this one then tend to crystallise. 1 more of this film's cells was dropped for beginning to crystallise. r²SCAN relaxed the cells to zero pressure, though a cube keeps a shear stress of about 1 GPa, and aged them: it put a vacancy (neutral, and +2) or a proton at each O, or a hydride beside each metal atom, relaxed, undid that and relaxed again, and kept any form that was over 0.04 eV lower with no O–O or metal–metal bond. A wider search can still find lower ones. A sputtered or ALD film isn't made so, and its structure may differ.", "known_errors": "At 34 sites r²SCAN's search was repeated with twice the effort and another seed. Of their 60 forms, 49 kept their energy within 0.05 eV. Seven came out lower, by up to 0.4 eV (about 30% of r²SCAN's gap), and four higher, by up to 0.75. Forms in five compositions were relaxed again in cells eight times as large, in r²SCAN at the lower cutoff and with no new search. Some bare vacancies then gave their electrons to the band, and fell by 0.4 to 1.5 eV (30% of r²SCAN's gap or more), so the small cell can hold forms that a film wouldn't. They were all three neutral ones whose filled level lay within 0.3 eV of the conduction edge, three of 13 from there to 0.7, and seven of nine at +1 within 0.6, but none of 13 deeper forms. With electrons kept at the defect, 39 levels moved by 0.05 eV (root mean square; 4% of that gap), and 81 formation energies by 0.06, but 20 others, in which more than five atoms move over 0.5 Å, by 0.18 (15%). At the same structures, 16 r²SCAN levels differed in VASP by 0.04 eV, and 40 formation energies by 0.07 (root mean squares; 3 and 5% of the gap). From each method's conduction edge, 29 levels lay on average 0.57 eV higher in r²SCAN than in the RPA with G₀W₀'s edge, and 0.40 higher in HSE06 (19 and 14% of G₀W₀'s gap). DD-PBE0's and HISS's differed from the RPA's by 2 and 5% of it (root mean squares), though their gaps are 17% wider. Those tests were made before the hydroxyl was searched at −1. With about twice the starts its energy stayed within 0.05 eV at 17 of 24 sites, fell at six, by up to 0.3 eV (about 25% of r²SCAN's gap), and rose at one, by 0.4. A site then also starts from the whole cell's other minima, which lowered about one in eight, by a median of 0.3 eV and up to 1.2. Others may be missed by as much. In cells eight times as large, 20 forms with two electrons trapped beside one H were relaxed again too. Five of the nine whose filled level lay over r²SCAN's conduction edge or within 0.3 eV of it gave them to the band, but none of 11 deeper ones. With their electrons kept, their levels moved by 0.05 eV (root mean square; 3% of r²SCAN's gap). With the hydroxyl, 13 r²SCAN levels differed in VASP by 0.02 eV (2% of the gap), and 11 lay on average 0.57 eV over the RPA's, HSE06's 0.36 over, DD-PBE0's 0.04 under and HISS's 0.06 over (19, 12, 1 and 2% of G₀W₀'s gap). The correction for images puts its whole charge at the H, which by a model of two point charges lowers its level by about 0.02 eV.", "lab_check": "We found no measured thermodynamic level or formation energy of this defect in an amorphous film, so those and their trends with composition are unchecked. r²SCAN and HSE06 make H a shallow donor in crystalline ZnO, In₂O₃ and β-Ga₂O₃, as H or muonium is observed to be, while DD-PBE0 and HISS put its (+1/−1) level 0.3 eV under β-Ga₂O₃'s conduction edge. In dense amorphous InGaZnO₄ each method makes the lowest H⁺ stabler than the lowest H⁻ up to the conduction edge, in all eight cells, and in HSE06 no neutral atom was stable at any of 58 sites, as measured carriers and muons imply. A hydroxyl beside two trapped electrons, which was searched after that check, is stabler than the cell's lowest H⁺ at the edge in one of them in DD-PBE0 and HISS, and in none in r²SCAN or HSE06. With no bar set, H⁻'s filled level there (at the 50 or so sites where it stood out from the valence band) was on average 27% shallower in HSE06 than a measured state that grows with H but may be OH's, and 3 to 6% deeper in HISS and DD-PBE0. Five of hydrogen's harmonic wavenumbers in crystalline ZnO and In₂O₃ were 5.3% from measured ones in r²SCAN (root mean square, with the stretches' anharmonicity taken out), which just misses our bar of 5%. HSE06's gap of amorphous InGaZnO₄ is 21% under measured ones, and DD-PBE0's and HISS's are 8 to 9% over.", "cell": {"atoms": "Ga12 Zn60 O78", "side_Å": 12.46, "film's_density_g/cm³": 5.27}, "site": "cell 4, site 130, an O that was chosen at random, apart from its cell's others", "cell's_gap_eV": {"r²SCAN": 1.33, "HSE06": 2.53, "DD-PBE0": 3.6, "HISS": 3.41, "HSE06, relaxed": 2.57}, "calculated_static_permittivity_in_the_correction": 11.1, "charges": [{"charge": "+1", "starting_structures": "55, of which 18 went to another place or bonding", "hydrogen_is": "a hydroxyl", "hydrogen": [{"nearest_O_Å": 1.023, "next_O_Å": 1.51, "between_those_O_Å": 2.53, "nearest_O's_metals": "Zn at 1.89 Å (4 O), Zn at 1.92 Å (4 O)", "Bader_charge_e": 0.64}], "from_the_chosen_site_Å": 3.82, "film's_change": {"furthest_move": "Zn by 1.32 Å", "move_over_0.5_Å": "3 Zn and 2 O", "bonds_broken": "4 Zn–O", "bonds_made": "4 Zn–O"}, "atoms_within_3.5_Å_xyz": "H 0.00 0.00 0.00; O 0.29 0.50 0.84; O -0.65 -0.62 -1.22; Zn -1.13 0.21 2.07; Zn 0.78 2.22 0.16; Zn -1.98 -1.67 -0.36; Ga 0.15 -1.27 -2.67; O -2.03 -1.50 1.57; O -2.07 2.28 -0.51; O 2.70 1.75 0.48; O 0.59 2.95 -1.67; Zn 3.47 0.01 -0.11", "H's_wavenumbers_cm⁻¹": [2582, 1304, 994], "formation_energy_eV": {"r²SCAN": -0.51, "HSE06": -0.24, "DD-PBE0": 0.21, "HISS": 0.13, "HSE06, relaxed": -0.2}, "of_which_the_images'_correction_in_r²SCAN_eV": 0.08, "to_add_for_a_free_energy_eV": {"for its H, against 0.05 bar of H₂": {"100 °C": 0.42}}}, {"charge": "0", "searched_without": "any start from the hydroxyl beside trapped electrons, which with one electron may be a form too, and the lowest", "starting_structures": "2, of which 1 trapped their charge elsewhere in the film and 1 gave electrons to the conduction band", "no_form": "r²SCAN found none here, and the hybrids weren't tried."}, {"charge": "−1", "searched_as": "H⁻ on metal", "starting_structures": "45, of which 10 went to another place or bonding", "hydrogen_is": "H on metal", "hydrogen": [{"nearest_O_Å": 2.705, "its_metals": "Zn at 1.67 Å (3 O), Zn at 1.80 Å (4 O)", "Bader_charge_e": -0.45}], "from_the_chosen_site_Å": 3.46, "film's_change": {"furthest_move": "Zn by 1.18 Å", "move_over_0.5_Å": "4 Zn and 2 O", "bonds_broken": "2 Zn–O", "bonds_made": "1 Ga–O and 2 Zn–O"}, "atoms_within_3.5_Å_xyz": "H 0.00 0.00 0.00; Zn 1.40 -0.51 0.76; Zn -0.33 1.39 -1.09; O -2.14 1.58 0.48; O 2.79 0.60 -0.07; O 1.51 -2.45 0.39; Zn 0.88 -2.41 -1.45; Zn -2.78 -0.21 0.97; O 0.24 2.97 -0.20; O 1.22 1.40 -2.43; Ga -0.82 2.69 1.23; O -0.64 -1.74 -2.46; O -1.49 0.96 -2.62; Zn -2.36 -0.60 -2.07; Zn 0.20 -0.15 -3.24; O 2.01 -0.35 2.65; O -0.13 1.93 2.75; Ga 2.78 0.58 -1.90; O -3.11 -1.39 -0.50; O 2.15 -1.12 -2.46", "H's_wavenumbers_cm⁻¹": [1444, 846, 579], "highest_filled_Kohn–Sham_level_with_over_8%_on_H,_where_near_or_over_the_valence_edge_eV": {"HISS": -3.67}, "formation_energy_eV": {"r²SCAN": 0.27, "HSE06": 0.07, "DD-PBE0": -0.37, "HISS": -0.25, "HSE06, relaxed": 0.08}, "of_which_the_images'_correction_in_r²SCAN_eV": 0.08}, {"charge": "−1", "searched_as": "a hydroxyl beside two trapped electrons", "starting_structures": "86, of which 13 gave electrons to the conduction band, 18 went to another place or bonding and 4 trapped their charge elsewhere in the film", "hydrogen_is": "a hydroxyl", "hydrogen": [{"nearest_O_Å": 0.995, "next_O_Å": 1.65, "between_those_O_Å": 2.64, "nearest_O's_metals": "Zn at 2.04 Å (4 O), Zn at 2.12 Å (5 O), Zn at 2.34 Å (4 O)", "Bader_charge_e": 0.6}], "trapped_electrons": {"of_the_highest_filled_level": "Ga with 3 O has 16% (and gains 0.72 e), Zn with 3 O has 12% (and gains 0.34 e), Zn with 4 O has 8% (and gains 0.19 e)", "closest_of_those_metals": "Ga–Zn at 2.50 Å, against 2.79 in the perfect film"}, "from_the_chosen_site_Å": 2.73, "film's_change": {"furthest_move": "O by 2.90 Å", "move_over_0.5_Å": "2 O, 1 Zn and 1 Ga", "bonds_broken": "1 Ga–O and 4 Zn–O", "bonds_made": "5 Zn–O"}, "atoms_within_3.5_Å_xyz": "H 0.00 0.00 0.00; O -0.14 -0.96 -0.22; O 0.39 1.52 0.49; Zn 1.75 -1.22 -0.95; Zn -1.11 -1.07 1.90; Zn -2.14 -0.83 -0.94; Ga -0.22 2.28 -1.11; O -1.70 1.08 -1.68; Zn 2.16 1.02 1.33; O 2.51 -1.00 0.88; Zn -1.00 2.17 1.70; O -2.64 -1.43 0.90; O -1.30 0.58 2.93; Ga 1.59 -2.32 1.78; O 2.83 0.12 -1.92", "H's_wavenumbers_cm⁻¹": [3099, 1170, 1008], "trapped_electrons'_Kohn–Sham_level_eV": {"r²SCAN": -0.79, "HSE06": -1.59, "DD-PBE0": -2.57, "HISS": -2.19, "HSE06, relaxed": -1.6}, "formation_energy_eV": {"r²SCAN": 0.33, "HSE06": 0.13, "DD-PBE0": -0.24, "HISS": 0.12, "HSE06, relaxed": 0.12}, "of_which_the_images'_correction_in_r²SCAN_eV": 0.12, "to_add_for_a_free_energy_eV": {"for its H, against 0.05 bar of H₂": {"100 °C": 0.45}}, "relaxed_at_+1,_in_r²SCAN_at_the_lower_cutoff": {"over_the_form_given_at_+1_eV": 1.46, "film's_furthest_atom_from_its_first_place_Å": 2.7}}], "level_(+1/−1)_from_the_conduction_edge_eV": {"r²SCAN": 0.39, "HSE06": 0.15, "DD-PBE0": -0.29, "HISS": -0.19, "HSE06, relaxed": 0.14}, "that_level_with_each_form_at_−1_eV": {"searched as H⁻ on metal": {"r²SCAN": 0.39, "HSE06": 0.15, "DD-PBE0": -0.29, "HISS": -0.19, "HSE06, relaxed": 0.14}, "searched as a hydroxyl beside two trapped electrons": {"r²SCAN": 0.42, "HSE06": 0.18, "DD-PBE0": -0.23, "HISS": -0.01, "HSE06, relaxed": 0.16}}, "stable_charge_at_the_conduction_edge,_before_any_hop": {"r²SCAN": "+1", "HSE06": "+1", "DD-PBE0": "−1", "HISS": "−1", "HSE06, relaxed": "+1"}, "those_methods_agree_on_it": false, "notes": ["At charge +1, it settled outside the places or the bonding that were searched, and the values are for where it went.", "At charge +1, the film doesn't go back once the defect is undone, but in r²SCAN stays 0.98 eV over where it began.", "In the second form at −1, the film doesn't go back once the defect is undone, but in r²SCAN stays 1.60 eV over where it began."], "note_on_the_runs": "A run of rough relaxations has up to four, with the time of all and the steps of the longest.", "run_times": ["rough r²SCAN relaxations of a search, in our DFT code, 57 runs (150 to 151 atoms): 86 to 2,081 s each on 4 vCPUs (AMD EPYC, AMD EPYC 9755, Intel Xeon).", "relaxations with a learned potential, and not DFT, 2 runs (151 atoms): 4 to 7 s each on one shared H100.", "r²SCAN relaxation and single point, in our DFT code, 6 runs (150 to 151 atoms): 138 to 477 s each on 8 vCPUs (AMD EPYC, Intel Xeon).", "single points in HSE06, DD-PBE0, HISS, with the search for lower states, in our DFT code, 3 runs (151 atoms): 39 to 65 s each on one H100.", "HSE06 relaxation and single point, in our DFT code, 3 runs (151 atoms): 24 to 45 s each on one H100.", "r²SCAN force constants by finite differences, in our DFT code, 3 runs (151 atoms): 153 to 457 s each on 8 vCPUs (AMD EPYC, AMD EPYC 9755).", "the molecule H₂ in each method, in our DFT code (2 atoms): 46 s on one H200.", "rough r²SCAN relaxations of a search, in our DFT code (150 atoms): 7 s on one H200.", "r²SCAN relaxation and single point, in our DFT code (150 atoms): 11 s on one H200.", "single points in HSE06, DD-PBE0, HISS, with the search for lower states, in our DFT code (150 atoms): 37 s on one H200.", "HSE06 relaxation and single point, in our DFT code (150 atoms): 18 s on one H200.", "single points in r²SCAN, HSE06, DD-PBE0, HISS, with the search for lower states, in our DFT code (150 atoms): 104 s on one H200.", "single points in HSE06, with the search for lower states, in our DFT code (150 atoms): 29 s on one H200."]}